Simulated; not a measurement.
{"material": "amorphous SiO₂/largely crystalline HfO₂ with an oxide layer of Pr, at 10.9×10¹⁴ cations/cm²", "family": "thinner and thicker dipole layers between amorphous silica and largely crystalline hafnia", "design": {"dopant": "Pr", "codopant": null, "share": 50, "cations": 12}, "added_cations_1e14_per_cm2": {"Pr": 10.88}, "method": "Learned potentials made this structure. NEP89 quenched the two films, and PET-MAD relaxed them, and then, with every mass set to 25 u, melted the middle of the stack at 5000 K, held it at 3200 K for 4.5 ps, cooled it to 1400 K in 9 ps and then to 100 K, and relaxed it. r²SCAN in our DFT code at 500 eV (PAW, Γ point, dipole correction) then relaxed it for up to 12 steps, towards 0.12 eV/Å. Atoms tagged 0 stayed where the potentials put them, and those tagged 2 moved as one body. The undoped stacks' and crystalline oxides' values were calculated beforehand in our DFT code, with the same PAW files. A threshold shift is the vacuum step of a blank, which is the same stack with a layer of HfO₂, less this stack's. The learned potential is poor for open 4f shells, so it melted La in place of Pr, and only the DFT relaxation tells the two apart. There Pr is trivalent, with its 4f electrons held in the core, so their levels are left out of the gap. The blank's layer has as many cations as this one. What HSE06 adds to the blank is taken from a blank with eight. No cell was tested for whether bonds still join the silica to the hafnia.", "check_against_measurements": "At this dose the method failed its check. With La, Al and Y, mean shifts from the blank were 0.37 V off, where predicting no shift gives 0.29, though the three came out in the measured order. From the stack with no layer, which wasn't the check's zero, they were 0.20 V off. The measured values were interpolated or scaled from other doses, and the other elements and quantities are unchecked at this one. No measured shift was compared for Pr.", "limits": "There is no silicon channel, gate metal or fixed charge, and the layer was put at the interface by hand. The potentials have no explicit long-range electrostatics. PET-MAD's energies favour large dipoles more than r²SCAN's do, so it probably exaggerates differences between layers. The slab's free faces can set its gap. The melt's height is fixed by an assumed volume for each oxide, which the added thickness mostly repeats.", "note": "This is one small glass. Its step scatters from glass to glass by 0.6 to 1.2 V, depending on the layer, so only the mean of many is a prediction. A state's shares are as our DFT code divides it among the atoms, and another division would give other shares.", "caution": "Some of these results are doubtful; see the notes after them.", "zero_of_the_shifts": "The blank only adds HfO₂ to HfO₂, which should shift nothing, yet its vacuum step lies 0.41 ± 0.05 V from that of the stack with no layer, for an unknown cause. So the zero of these shifts is unsure by about that much, and those from the blank were mostly more negative than the measured ones.", "threshold_shift_of_all_cells_V": {"mean": -0.858, "standard_error": 0.08, "cells": 127, "mean_from_the_stack_with_no_layer": -0.445}, "r2SCAN": {"vacuum_step_hafnia_less_silica_eV": 0.386, "slab_gap_eV": 3.584, "highest_filled_state_shares": {"O": 0.94, "Si": 0.0, "Hf": 0.04, "Pr": 0.02}, "lowest_empty_state_shares": {"O": 0.68, "Si": 0.19, "Hf": 0.0, "Pr": 0.13}, "threshold_shift_V": -1.434, "largest_force_left_eV_per_angstrom": 0.042, "dopants": {"Pr": {"effective_coordination_number": 5.67, "oxygen_bond_angstrom": 2.417, "share_of_its_oxygens_on_Si": 0.58, "share_of_its_oxygens_on_Hf": 0.34}}, "Si_O_Si_bridges": 38, "oxygens_on_one_Si": 20, "O_O_bonds": 0}, "structure_from_the_learned_potentials": {"cell_angstrom": [10.5, 10.5, 31.0], "elements": "O O Si O O Si O O O O Si Si O Si O O Si Si Si O Si O O O Si Si O O O O Si Si O O O O Si O O O O O Si O Si Si O Si O O O O Si O O O O O O O O Si O Si Si Si O O Si O O O O O Hf O O O O O O Hf Hf Hf Hf O Hf Hf O O O O O O O Hf O Hf O O O O O O Hf O Hf Hf O O Hf O Hf O O O O O Hf Hf Hf O O Hf O O O Hf O O O Hf Hf O O Hf O O O O Hf Hf O O O O O O O Pr Pr O O O Pr Pr Pr Pr O O O O Pr O O O Pr Pr Pr O O Pr O Pr", "tags": "100111001101111001110010100101000110100000010100001100010110011111110101211221212111122111112222212112211222112221221111111122221112212212112222111111111111111111111111111111", "positions_angstrom": [[0.822, 1.662, 10.995], [4.109, 6.675, 7.442], [1.584, 4.051, 7.965], [0.352, 9.753, 10.171], [7.246, 5.713, 11.176], [2.05, 2.629, 10.62], [2.352, 7.379, 5.688], [8.678, 5.124, 7.582], [3.271, 1.775, 10.053], [8.375, 3.842, 9.584], [1.629, 8.667, 6.409], [0.497, 0.12, 11.605], [7.186, 3.383, 13.072], [1.542, 8.781, 9.619], [10.446, 7.142, 15.516], [1.655, 8.47, 8.035], [7.398, 9.168, 8.498], [3.53, 2.912, 13.2], [6.593, 10.204, 11.107], [2.457, 6.455, 13.024], [3.836, 0.393, 6.267], [2.869, 3.189, 7.497], [4.056, 9.741, 13.801], [0.127, 3.354, 7.801], [5.999, 6.218, 16.924], [7.943, 5.652, 6.218], [7.91, 9.407, 5.398], [1.666, 7.461, 10.532], [6.96, 10.434, 7.578], [2.967, 9.623, 9.859], [5.672, 6.67, 7.862], [6.789, 10.482, 5.957], [5.194, 10.15, 5.717], [9.809, 0.317, 12.68], [9.4, 6.526, 13.19], [5.534, 3.272, 6.623], [3.49, 0.31, 14.859], [0.074, 8.82, 5.921], [6.182, 8.06, 8.557], [6.534, 6.389, 6.53], [7.602, 4.289, 5.346], [2.514, 9.981, 6.015], [3.943, 3.288, 6.267], [0.455, 4.689, 14.002], [9.007, 8.393, 6.124], [9.993, 5.878, 14.615], [3.984, 0.674, 7.872], [2.973, 6.073, 6.436], [8.116, 2.613, 7.249], [3.692, 1.853, 5.513], [3.918, 4.284, 13.951], [1.69, 3.951, 9.662], [9.042, 3.619, 8.096], [3.614, 4.779, 5.613], [7.008, 1.477, 5.313], [4.71, 6.081, 17.938], [8.846, 6.849, 5.571], [4.829, 0.619, 15.752], [7.056, 1.141, 11.725], [8.65, 8.45, 7.722], [5.913, 5.393, 8.83], [3.888, 0.411, 9.449], [6.245, 9.143, 12.256], [3.541, 5.916, 14.161], [6.328, 2.578, 11.969], [6.922, 4.688, 10.004], [1.656, 9.835, 12.44], [6.057, 3.42, 10.604], [7.038, 2.917, 6.082], [7.676, 9.668, 10.003], [1.665, 5.462, 7.187], [5.244, 0.045, 10.22], [0.532, 6.05, 25.681], [2.887, 3.129, 17.122], [2.659, 4.284, 21.503], [8.172, 7.791, 23.672], [5.452, 0.796, 23.867], [9.186, 4.213, 20.039], [8.216, 2.539, 25.627], [1.592, 9.602, 21.637], [0.527, 2.55, 25.686], [5.536, 9.528, 20.116], [2.703, 7.858, 21.486], [0.042, 6.069, 20.22], [5.081, 6.085, 20.023], [0.525, 9.553, 25.687], [6.924, 4.291, 25.254], [8.062, 7.938, 21.592], [9.355, 2.547, 22.01], [4.19, 0.798, 19.958], [4.033, 7.946, 19.934], [6.465, 7.408, 20.592], [8.172, 4.288, 23.669], [8.216, 9.536, 25.633], [5.451, 4.296, 23.864], [1.674, 7.801, 25.258], [0.202, 0.798, 23.87], [2.801, 0.786, 21.465], [2.922, 7.807, 23.671], [10.344, 5.905, 18.189], [1.587, 2.515, 21.685], [8.172, 0.788, 23.674], [5.451, 7.799, 23.866], [6.812, 2.512, 21.822], [5.432, 2.586, 20.264], [0.2, 7.8, 23.871], [4.336, 2.546, 24.153], [6.923, 7.791, 25.257], [6.695, 9.32, 18.479], [3.908, 4.276, 19.878], [1.672, 0.801, 25.261], [8.221, 6.035, 25.627], [9.587, 2.545, 24.156], [7.262, 6.102, 17.972], [5.775, 2.544, 25.681], [2.968, 9.552, 25.632], [4.098, 2.58, 21.968], [10.147, 2.484, 18.207], [7.993, 4.178, 21.627], [0.137, 9.555, 20.143], [0.084, 2.543, 20.254], [9.297, 0.794, 20.097], [4.094, 9.563, 22.002], [7.946, 0.808, 21.584], [2.923, 4.299, 23.668], [2.973, 6.051, 25.622], [2.97, 2.554, 25.63], [9.589, 6.045, 24.155], [9.078, 6.055, 21.937], [7.765, 2.285, 16.119], [4.089, 6.056, 21.89], [9.585, 9.548, 24.158], [6.921, 0.791, 25.258], [9.387, 9.546, 21.978], [5.779, 6.044, 25.678], [4.34, 6.048, 24.15], [1.249, 4.313, 19.898], [0.201, 4.296, 23.87], [1.526, 6.042, 21.724], [1.263, 7.76, 19.92], [1.677, 4.298, 25.256], [4.335, 9.548, 24.157], [5.774, 9.544, 25.685], [2.922, 0.805, 23.675], [4.85, 2.238, 12.572], [10.205, 9.718, 18.116], [6.044, 4.973, 15.872], [6.836, 9.603, 21.708], [9.242, 7.849, 19.962], [8.886, 7.792, 17.434], [0.71, 5.689, 11.86], [3.033, 6.066, 15.649], [10.453, 1.156, 15.539], [6.395, 4.628, 20.566], [0.14, 9.538, 14.635], [3.654, 8.394, 12.082], [6.335, 9.402, 14.781], [8.092, 0.633, 17.896], [1.366, 0.836, 19.789], [2.263, 10.2, 15.686], [6.224, 2.922, 18.381], [2.468, 3.369, 12.022], [8.46, 4.119, 17.655], [6.674, 0.908, 19.969], [4.852, 6.756, 13.625], [2.982, 1.782, 14.222], [5.134, 2.912, 16.411], [1.45, 1.231, 17.366], [2.323, 5.224, 17.664], [6.348, 7.522, 16.013], [8.786, 5.02, 15.317], [7.017, 5.724, 13.517], [8.421, 9.536, 15.697], [9.217, 2.506, 14.356]]}, "structure_after_r2SCAN": {"cell_angstrom": [10.5, 10.5, 31.0], "elements": "O O Si O O Si O O O O Si Si O Si O O Si Si Si O Si O O O Si Si O O O O Si Si O O O O Si O O O O O Si O Si Si O Si O O O O Si O O O O O O O O Si O Si Si Si O O Si O O O O O Hf O O O O O O Hf Hf Hf Hf O Hf Hf O O O O O O O Hf O Hf O O O O O O Hf O Hf Hf O O Hf O Hf O O O O O Hf Hf Hf O O Hf O O O Hf O O O Hf Hf O O Hf O O O O Hf Hf O O O O O O O Pr Pr O O O Pr Pr Pr Pr O O O O Pr O O O Pr Pr Pr O O Pr O Pr", "tags": "100111001101111001110010100101000110100000010100001100010110011111110101211221212111122111112222212112211222112221221111111122221112212212112222111111111111111111111111111111", "positions_angstrom": [[0.949, 1.759, 10.886], [4.109, 6.675, 7.442], [1.584, 4.051, 7.965], [0.384, 9.867, 10.115], [7.334, 5.842, 11.028], [2.183, 2.72, 10.587], [2.352, 7.379, 5.688], [8.678, 5.124, 7.582], [3.43, 1.894, 10.03], [8.412, 3.844, 9.579], [1.629, 8.667, 6.409], [0.576, 0.249, 11.537], [7.344, 3.552, 12.953], [1.579, 8.889, 9.601], [10.533, 7.503, 15.139], [1.655, 8.47, 8.035], [7.398, 9.168, 8.498], [3.664, 3.088, 13.14], [6.705, 10.288, 11.078], [2.679, 6.544, 12.73], [3.836, 0.393, 6.267], [2.869, 3.189, 7.497], [4.284, 10.027, 13.57], [0.127, 3.354, 7.801], [6.287, 6.575, 16.55], [7.943, 5.652, 6.218], [7.91, 9.407, 5.398], [1.763, 7.577, 10.476], [6.96, 10.434, 7.578], [2.996, 9.736, 9.829], [5.672, 6.67, 7.862], [6.789, 10.482, 5.957], [5.194, 10.15, 5.717], [9.908, 0.548, 12.599], [9.58, 6.62, 12.849], [5.534, 3.272, 6.623], [3.726, 0.515, 14.692], [0.074, 8.82, 5.921], [6.182, 8.06, 8.557], [6.534, 6.389, 6.53], [7.602, 4.289, 5.346], [2.514, 9.981, 6.015], [3.943, 3.288, 6.267], [0.645, 4.902, 13.857], [9.007, 8.393, 6.124], [10.169, 6.154, 14.337], [3.984, 0.674, 7.872], [2.973, 6.073, 6.436], [8.116, 2.613, 7.249], [3.692, 1.853, 5.513], [4.098, 4.464, 13.832], [1.742, 4.025, 9.634], [9.042, 3.619, 8.096], [3.614, 4.779, 5.613], [7.008, 1.477, 5.313], [4.974, 6.662, 17.506], [8.846, 6.849, 5.571], [5.08, 0.886, 15.538], [7.138, 1.24, 11.665], [8.65, 8.45, 7.722], [5.913, 5.393, 8.83], [3.962, 0.483, 9.459], [6.453, 9.209, 12.217], [3.722, 6.099, 13.926], [6.447, 2.697, 11.934], [6.973, 4.737, 9.973], [1.737, 9.968, 12.364], [6.101, 3.485, 10.558], [7.038, 2.917, 6.082], [7.751, 9.727, 9.954], [1.665, 5.462, 7.187], [5.307, 0.048, 10.218], [1.042, 6.571, 25.252], [3.338, 3.493, 16.822], [3.133, 4.81, 21.098], [8.683, 8.313, 23.243], [5.962, 1.317, 23.438], [9.608, 4.677, 19.64], [8.727, 3.061, 25.197], [2.09, 10.1, 21.194], [1.037, 3.072, 25.257], [6.037, 10.023, 19.695], [3.208, 8.352, 21.06], [0.484, 6.577, 19.829], [5.577, 6.602, 19.562], [1.035, 10.074, 25.258], [7.435, 4.812, 24.824], [8.536, 8.449, 21.19], [9.845, 3.043, 21.589], [4.691, 1.308, 19.548], [4.528, 8.478, 19.513], [6.941, 7.922, 20.199], [8.683, 4.81, 23.239], [8.727, 10.058, 25.203], [5.962, 4.817, 23.434], [2.185, 8.323, 24.829], [0.712, 1.319, 23.441], [3.29, 1.285, 21.038], [3.432, 8.328, 23.242], [10.684, 6.368, 17.825], [2.077, 3.01, 21.259], [8.682, 1.309, 23.245], [5.962, 8.32, 23.436], [7.308, 2.987, 21.41], [5.921, 3.07, 19.89], [0.71, 8.322, 23.442], [4.847, 3.068, 23.724], [7.433, 8.313, 24.828], [7.209, 9.724, 18.07], [4.32, 4.851, 19.441], [2.183, 1.322, 24.832], [8.732, 6.557, 25.198], [10.098, 3.066, 23.726], [7.461, 6.484, 17.701], [6.286, 3.065, 25.252], [3.478, 10.074, 25.202], [4.582, 3.113, 21.54], [10.574, 2.985, 17.811], [8.444, 4.68, 21.229], [0.633, 10.022, 19.712], [0.556, 3.033, 19.857], [9.814, 1.259, 19.669], [4.596, 10.082, 21.578], [8.452, 1.303, 21.143], [3.433, 4.82, 23.238], [3.483, 6.572, 25.193], [3.48, 3.075, 25.2], [10.1, 6.566, 23.726], [9.561, 6.559, 21.513], [8.039, 2.656, 15.841], [4.58, 6.593, 21.454], [10.096, 10.069, 23.729], [7.432, 1.312, 24.829], [9.885, 10.04, 21.552], [6.289, 6.566, 25.248], [4.85, 6.569, 23.72], [1.669, 4.82, 19.534], [0.712, 4.817, 23.44], [1.998, 6.553, 21.331], [1.745, 8.226, 19.505], [2.188, 4.82, 24.827], [4.846, 10.069, 23.727], [6.285, 10.065, 25.255], [3.433, 1.326, 23.245], [4.984, 2.366, 12.565], [10.67, 10.106, 17.676], [6.234, 5.298, 15.552], [7.33, 10.12, 21.286], [9.701, 8.347, 19.555], [9.12, 8.177, 17.172], [0.905, 5.752, 11.644], [3.158, 6.435, 15.346], [10.7, 1.528, 15.364], [6.806, 5.144, 20.271], [0.406, 9.869, 14.561], [3.774, 8.539, 11.993], [6.611, 9.771, 14.595], [8.717, 1.038, 17.444], [1.854, 1.324, 19.357], [2.539, 10.385, 15.554], [6.626, 3.558, 18.05], [2.59, 3.5, 11.956], [8.798, 4.54, 17.374], [7.185, 1.413, 19.509], [5.018, 6.924, 13.356], [3.078, 1.973, 14.147], [5.549, 3.178, 16.124], [1.862, 1.698, 16.995], [2.763, 5.591, 17.423], [6.802, 7.754, 15.544], [8.961, 5.322, 15.064], [7.202, 6.007, 13.352], [8.699, 9.966, 15.493], [9.488, 2.866, 14.11]]}, "notes_on_the_results": {"known_limit": "Where our DFT code holds a lanthanide's 4f shell in the core, it uses pslibrary's PAW files with an added f projector. That projector was set by agreement with VASP, so a repeat in VASP isn't wholly independent. "}, "run_times": ["melt and quench of 2 cells with the learned potential PET-MAD, 64 runs (174 atoms): 2,315 to 6,805 s each on 4 vCPUs (AMD EPYC, Intel Xeon).", "r²SCAN relaxation in our DFT code, 128 runs (174 atoms): 188 to 1,014 s each on 16 vCPUs (AMD EPYC, Intel Xeon).", "HSE06 single point in our DFT code, 4 runs (174 atoms): 614 to 946 s each on 16 vCPUs (AMD EPYC, Intel Xeon)."]}